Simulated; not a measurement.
{"formula": "Zr4Ge2CN", "space_group": "P-3m1", "property": "plasma frequency and Fermi velocity", "method": {"name": "r²SCAN", "program": "The DFT code and BoltzTraP2 26.3.1", "known_error": "In our tests on 28 metals, its plasma frequencies missed the measured ones by 13% in the median and were mostly too high, most of all in the magnets Fe and FeSn, at 1.7 and 2.6 times the measured."}, "notes": ["BoltzTraP2 interpolated the bands from 492 irreducible k-points. The sums over the Fermi surface are at 300 K, without spin–orbit coupling. The plasma frequency is Drude's, unscreened. All electrons are taken to have one mean free path λ, which isn't calculated. Correlations that make electrons heavier are left out."], "structure": {"cell": {"a": 3.313, "c": 13.629}, "sites": [["Zr", "2d", "1/3", "2/3", 0.0943], ["Zr", "2d", "1/3", "2/3", 0.4085], ["Ge", "2d", "1/3", "2/3", 0.7482], ["C", "1a", 0, 0, 0], ["N", "1b", 0, 0, 0.5]], "relaxed_in": "r²SCAN", "starting_structure": "a calculated one from the Open Quantum Materials Database"}, "values": {"plasma_frequency_eV": 4.98, "rms_fermi_velocity_1e5_m_per_s": 6.35, "resistivity_times_mean_free_path_1e-16_ohm_m2": 13.2, "lowest_plasma_frequency_eV": 3.63, "highest_plasma_frequency_eV": 5.53, "resistivity_times_mean_free_path_along_best_axis_1e-16_ohm_m2": 11.0, "resistivity_times_mean_free_path_along_worst_axis_1e-16_ohm_m2": 22.0}, "ground_state": {"method": "r²SCAN", "program": "dft", "energy_above_hull_meV_per_atom": 115, "magnetic_order": "none"}, "notes_on_the_results": {"notes": ["The plasma frequency is 5.53 eV in the ab plane and 3.63 along c, with a root mean square of 4.98. On their own k-mesh, these sums have 0.38 states per eV and atom at the Fermi level.", "The resistivity times λ is 11.0 × 10⁻¹⁶ Ω m² in the ab plane and 22.0 along c, with a harmonic mean of 13.2."]}, "run_times": {"this_property": ["r²SCAN single point with band energies (8 atoms, 432 k-points, bands at 88 k-points): 8 s on 4 vCPUs (AMD EPYC).", "r²SCAN single point with band energies, 4 runs (8 atoms, 432 k-points): from 5 s (bands at 492 k-points) to 10 s (bands at 320 k-points) on 16 vCPUs, summing to 27 s.", "BoltzTraP2, band interpolation and Boltzmann transport, 3 runs (8 atoms, 7 bands): from 6 s (198 irreducible k-points) to 9 s (492 irreducible k-points) on 4 vCPUs (Intel Xeon), summing to 22 s.", "Together these used 9.2 vCPU-minutes."]}}